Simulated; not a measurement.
{"formula": "C20H18", "space_group": "P-1", "property": "relaxed structure and formation energy", "method": {"name": "r²SCAN+rVV10", "program": "dft", "known_error": "On molecular and organic crystals with hydrogen in our tests, none with a Hubbard U, it put 14 formation energies 0.1 eV per atom below their measured enthalpies, and made volumes 5% too small, on average. Its competing phases and elements may have used any of our builds. Put on one zero, their energies agreed within 0.13 meV per atom in nine of ten, but about one magnetic run in fifty ended in another state."}, "notes": ["The hull is built from a list of measured and predicted phases of these elements, in the same method. Most of those were relaxed by a learned potential and then loosely by DFT, which in a few left the potential's cell as it was.", "The formation energy leaves out zero-point energy, which matters with so much hydrogen.", "The cohesive energy is relative to free atoms, and not to free molecules.", "An organic compound can lie far above the hull and still keep, since its bonds change only over high barriers.", "The groups are judged by their atoms' distances, and leave out bonds to metals.", "A label such as C1 counts that element's sites, in the structure's order.", "The formation energy is relative to graphite and H₂ molecules.", "Our list of phases has no other structure of this formula, so none was compared.", "In a crystal of molecules, the gap in r²SCAN+rVV10 was typically 35 to 45% narrower than by G₀W₀ in our tests."], "values": {"formation_energy_eV_per_atom": 0.053, "energy_above_hull_meV_per_atom": 206, "cohesive_energy_eV_per_atom": 5.11, "band_gap_eV": 3.66, "gap_is_direct": false, "least_direct_gap_eV": 3.7, "density_g_per_cm3": 1.28, "volume_Å3_per_atom": 8.81, "magnetic_order": "none", "covalent_groups_of_non_metals_per_formula_unit": {"C20H18": 1}, "dimensions_of_bonding": 0, "is_polar": false, "nearest_neighbours_Å": {"C–H": 1.08, "C–C": 1.34}, "neighbours": {"C1, C4, C12 and C15": "1 H at 1.08 to 1.09 Å and 3 C at 1.51 to 1.56 Å", "C2, C3, C7, C8, C11, C16, C17, C18, C19 and C20": "1 H at 1.08 to 1.09 Å and 2 C at 1.39 to 1.40 Å (C–C–C 119 to 121°)", "C5": "2 H at 1.09 Å (110° apart) and 2 C at 1.55 Å (C–C–C 93°)", "C6 and C14": "1 H at 1.08 Å and 2 C (1 at 1.34 and 1 at 1.51 Å) (C–C–C 107 to 108°)", "C9 and C13": "3 C at 1.39 to 1.51 Å", "C10": "4 C (1 at 1.50, 2 at 1.51 and 1 at 1.52 Å)", "H1, H2, H3, H4, H5, H6, H7, H8, H9, H10, H11, H12, H13, H14, H15, H16, H17 and H18": "1 C at 1.08 to 1.09 Å"}, "lowest_mixture_of_other_formulas": [{"formula": "CH4", "space_group": "I-43m", "share_of_atoms": 0.592, "formation_energy_eV_per_atom": -0.258, "structure_is_from": "the Materials Project"}, {"formula": "C", "share_of_atoms": 0.408}], "energy_above_that_mixture_meV_per_atom": 206}, "measured": ["Measured at 292 K: a = 6.109 Å, b = 9.701 Å, c = 13.068 Å, α = 72.12°, β = 86.03° and γ = 79.53° (Peeran et al., Acta Crystallographica C, 1995; COD 2003412). The relaxed volume is 7.6% smaller. In the measured cell, the relaxed fractional coordinates put every atom but H within 0.16 Å of its measured place, and every H within 0.54 Å. A measured place of H is often rough, above all where it was found with X-rays, which hardly see H and put it too near the atom that it is bonded to.", "Measured: volume 9.54 Å³/atom (292 K, diffraction)."], "structure": {"cell": {"a": 5.892, "b": 9.517, "c": 12.77, "alpha": 72.08, "beta": 86.2, "gamma": 79.37}, "sites": [["C", "2i", 0.0008, 0.2527, 0.4265], ["C", "2i", 0.0349, 0.8724, 0.1496], ["C", "2i", 0.0446, 0.7188, 0.1954], ["C", "2i", 0.0598, 0.4141, 0.381], ["C", "2i", 0.1258, 0.2024, 0.5384], ["C", "2i", 0.1512, 0.1496, 0.3707], ["C", "2i", 0.1891, 0.3913, 0.1305], ["C", "2i", 0.2167, 0.9391, 0.1646], ["C", "2i", 0.236, 0.6292, 0.2559], ["C", "2i", 0.25, 0.4611, 0.2989], ["C", "2i", 0.27, 0.3363, 0.0436], ["C", "2i", 0.3053, 0.395, 0.4198], ["C", "2i", 0.34, 0.3933, 0.2092], ["C", "2i", 0.3675, 0.133, 0.4038], ["C", "2i", 0.3641, 0.224, 0.4825], ["C", "2i", 0.3441, 0.7136, 0.8888], ["C", "2i", 0.4064, 0.8513, 0.2262], ["C", "2i", 0.4161, 0.6973, 0.2712], ["C", "2i", 0.425, 0.6564, 0.8027], ["C", "2i", 0.5039, 0.2823, 0.0338], ["H", "2i", 0.006, 0.4308, 0.1385], ["H", "2i", 0.0988, 0.3328, 0.8146], ["H", "2i", 0.1148, 0.0596, 0.8976], ["H", "2i", 0.066, 0.2764, 0.5888], ["H", "2i", 0.0706, 0.4966, 0.6052], ["H", "2i", 0.0953, 0.1098, 0.3076], ["H", "2i", 0.1168, 0.0864, 0.5856], ["H", "2i", 0.1837, 0.749, 0.5706], ["H", "2i", 0.1488, 0.3344, 0.9839], ["H", "2i", 0.1613, 0.7547, 0.8959], ["H", "2i", 0.2115, 0.0588, 0.1288], ["H", "2i", 0.3056, 0.6534, 0.7426], ["H", "2i", 0.3484, 0.4702, 0.4615], ["H", "2i", 0.4349, 0.3711, 0.6813], ["H", "2i", 0.4327, 0.7615, 0.0336], ["H", "2i", 0.4524, 0.097, 0.761], ["H", "2i", 0.5221, 0.0771, 0.373], ["H", "2i", 0.5125, 0.1948, 0.5363]], "relaxed_in": "r²SCAN+rVV10", "before_relaxation": {"source": "a measured one from the Crystallography Open Database", "space_group": "P-1", "cell": {"a": 6.109, "b": 9.701, "c": 13.068, "alpha": 72.12, "beta": 86.03, "gamma": 79.53}, "sites": [["C", "2i", 0.0046, 0.2564, 0.4238], ["C", "2i", 0.0522, 0.8624, 0.1564], ["C", "2i", 0.0561, 0.7133, 0.1984], ["C", "2i", 0.0657, 0.4133, 0.3793], ["C", "2i", 0.1246, 0.2057, 0.5316], ["C", "2i", 0.144, 0.1537, 0.3691], ["C", "2i", 0.1889, 0.3871, 0.1326], ["C", "2i", 0.2313, 0.9242, 0.1713], ["C", "2i", 0.2413, 0.623, 0.2552], ["C", "2i", 0.2487, 0.4576, 0.2971], ["C", "2i", 0.2646, 0.3327, 0.0489], ["C", "2i", 0.302, 0.3926, 0.4148], ["C", "2i", 0.3348, 0.3907, 0.2087], ["C", "2i", 0.3533, 0.1363, 0.3995], ["C", "2i", 0.3575, 0.2242, 0.4757], ["C", "2i", 0.3655, 0.7117, 0.8887], ["C", "2i", 0.411, 0.8357, 0.2293], ["C", "2i", 0.4161, 0.6866, 0.2705], ["C", "2i", 0.4444, 0.6548, 0.8049], ["C", "2i", 0.4874, 0.2847, 0.0369], ["H", "2i", 0.0346, 0.4229, 0.1387], ["H", "2i", 0.0673, 0.3283, 0.8114], ["H", "2i", 0.0732, 0.0768, 0.8828], ["H", "2i", 0.0785, 0.2686, 0.5751], ["H", "2i", 0.0811, 0.534, 0.6195], ["H", "2i", 0.0921, 0.1096, 0.3218], ["H", "2i", 0.1149, 0.1073, 0.5722], ["H", "2i", 0.1502, 0.7432, 0.5803], ["H", "2i", 0.162, 0.3282, 0.9991], ["H", "2i", 0.2114, 0.7478, 0.8947], ["H", "2i", 0.2295, 0.0268, 0.1416], ["H", "2i", 0.3416, 0.6478, 0.7561], ["H", "2i", 0.399, 0.4239, 0.4536], ["H", "2i", 0.4586, 0.3734, 0.6898], ["H", "2i", 0.4599, 0.7507, 0.022], ["H", "2i", 0.4678, 0.1222, 0.7591], ["H", "2i", 0.4783, 0.0783, 0.3768], ["H", "2i", 0.4921, 0.1975, 0.5147]]}}, "notes_on_the_results": {"notes": ["DFT reaches this structure both by itself and after a learned potential has taken the relaxation's first steps. No distortion of lower symmetry was looked for, except any that an order of spins or orbitals brings, so the crystal may be unstable against one.", "Its volume ends 8% smaller than in the measured structure from which it began. The calculation leaves out thermal and zero-point expansion.", "The strongest bonds, judged by their lengths, form separate C₂₀H₁₈ groups, and the shortest contact between those is H–H at 2.17 Å. Between atoms other than H it is C–C at 3.18 Å.", "No moments survive from a start with parallel spins.", "The band gap is indirect, from the zone-boundary point k = (0, 0.5, 0) to a point near k = (−0.23, 0.44, 0.32). The least direct gap lies at a point near k = (−0.09, 0.48, 0.05). Here k is in the reciprocal axes of the conventional cell."]}, "run_times": {"relaxation_and_ground_state": ["The learned potential PET-MAD, first guess at the structure, which DFT may not use (76 atoms): 82 s on 4 vCPUs (AMD EPYC).", "r²SCAN+rVV10 single point, 2 runs (76 atoms, 18 k-points, spin-polarised): 22 to 24 s each on 16 vCPUs (Intel Xeon).", "r²SCAN+rVV10 relaxation, 3 runs (76 atoms): from 36 s (18 k-points, 12 steps) to 43 s (72 k-points, 2 steps) on 16 vCPUs (Intel Xeon), summing to 2.0 min.", "r²SCAN+rVV10 single point with band energies, 3 runs (76 atoms, 24 k-points): from 21 s (bands at 23 k-points) to 29 s (bands at 30 k-points) on 16 vCPUs (Intel Xeon), summing to 79 s.", "Together these used 71 vCPU-minutes."]}}